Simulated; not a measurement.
{"formula": "Fe11Co5", "space_group": "P4/mmm", "property": "Bader charges", "method": {"name": "r²SCAN, with Bader's analysis of the density", "program": "our DFT code", "known_error": "In our tests on over 100 crystals, our DFT code's and VASP's mean charges of an element differed by 0.01 e in the median, and by about 0.3 e at most, in perchlorates, where our DFT code's match a calculation with all the electrons."}, "notes": ["Sites are numbered by element in the order of the structure's list, and are given only where an element's atoms differ by 0.05 e or more.", "A Bader charge is not an oxidation state: in a salt it's usually smaller, and in an alloy it also counts how the atoms share the space.", "Our own script averages the atoms' charges, and gives any maximum of the density on a bond between two like atoms of a non-metal or metalloid to those atoms.", "Electrons between the atoms, as in an electride, count as an atom's unless the density has a maximum there.", "The remaining notes are on the crystal's structure and ground state.", "r²SCAN puts the magnetic metals Cr, Fe and Co too low in energy beside many of their compounds, so one that has been made can seem unstable, most of all where that element is among its competing phases.", "r²SCAN can give a metal moments that are too large, or that the real one lacks, and can choose the wrong order."], "values": {"mean_charges_e": {"Fe": 0.12, "Co": -0.26}, "charges_of_unlike_sites_e": {"Fe1": -0.02, "Fe2": -0.01, "Fe3": -0.02, "Fe4": 0.17}, "mean_basin_volumes_Å3": {"Fe": 11.2, "Co": 11.9}}, "structure": {"cell": {"a": 5.686, "c": 5.662}, "sites": [["Fe", "1a", 0, 0, 0], ["Fe", "1b", 0, 0, 0.5], ["Fe", "1c", 0.5, 0.5, 0], ["Fe", "8r", 0.2513, 0.2513, 0.2507], ["Co", "1d", 0.5, 0.5, 0.5], ["Co", "2e", 0, 0.5, 0.5], ["Co", "2f", 0, 0.5, 0]], "relaxed_in": "r²SCAN", "starting_structure": "a calculated one from the Open Quantum Materials Database"}, "ground_state": {"method": "r²SCAN", "program": "our DFT code", "energy_above_hull_meV_per_atom": 4, "magnetic_order": "ferromagnetic"}, "run_times": {"this_property": ["Our DFT code, r²SCAN single point with Bader charges (16 atoms, 432 k-points, spin-polarised): 51 s on 16 vCPUs (AMD EPYC)."]}}